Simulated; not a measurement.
{"material": "amorphous Al₄₉Zr₂₀K₁₇B₁₄ oxide", "nominal_atomic_percent": {"Al": 20.16, "B": 5.76, "K": 7.0, "O": 58.85, "Zr": 8.23}, "how_its_cells_were_made": "The learned potential PET-MAD-S 1.6 cooled 6 melts of about 100 atoms (starting temperature 3500 to 4500 K) at 96 to 120 K/ps, with its pressure corrected to DFT's, to 45% of their starting temperature, and then to 300 K in a few ps. VASP, in r²SCAN+rVV10 without spin, then relaxed each glass's atoms and volume at 0 K. Springs kept the hot anions from pairing. So fast a quench leaves more disorder than a real glass has, and the composition may really crystallise or unmix.", "cells": 6, "density": {"method": "The volume that VASP's r²SCAN+rVV10 gave after the learned potential's quench.", "known_error": "It was 4% from the measured density (root mean square) in 45 oxide glasses and dense films.", "g_per_cm3": 3.17}, "thermal_conductivity": {"method": "Calculated by the harmonic theory of Allen and Feldman, in r²SCAN+rVV10 without spin, by our plane-wave PAW DFT code. That relaxed each cell's atoms again at its volume, to 0.003 eV/Å, and found its force constants by perturbation theory, at 500 eV and Γ. They were interpolated to 4×4×4 wavevectors, with the long-ranged forces of the Born charges. A mode's diffusivity sums its couplings to the others by the heat flux, and we gave that sum's delta function a Gaussian's standard deviation of 1.3 to 1.4 meV, which is four spacings of the lower half of the modes. The modes have Bose–Einstein statistics, and the structure is frozen at every temperature. Anharmonicity, the long free paths of sound waves, any electrons' heat and a film's interfaces are left out.", "known_error": "It usually reads low, and it failed its check on films. For about 55 bulk oxide glasses at room temperature, it gave a median 0.8 of the measured value, and 0.65 to 1.1 for eight in ten. About a quarter of those were measured as diffusivities, which we multiplied by our own heat capacities. For 19 oxide and nitride films the median was 0.8 too, but that range was 0.5 to 1.6, and it predicted the changes between one laboratory's films no better than assuming none. In–Zn and In–Ga–Zn oxides read 0.45 to 0.75, and no oxide of Hf or Zr could be checked. Other temperatures are nearly unchecked, and the cold values can be much lower still, as Si₃N₄'s was at 100 K.", "numerical_tests": "In tests on three to fourteen oxide cells each, other k-points, a higher cutoff or HSE06 moved the value at 300 K by under 2%. Twice the atoms moved Al₂O₃'s by 2%, and SiO₂'s by −1 ± 8%. VASP's force constants, with our own sum, agreed within 3% in two cells.", "cautions": ["Some of these results are doubtful; see the notes after them."], "at_300_k_w_per_m_k": 0.792, "its_standard_error_over_the_cells": 0.007, "by_cell_at_300_k_w_per_m_k": {"1": 0.779, "2": 0.802, "3": 0.783, "4": 0.808, "5": 0.769, "6": 0.81}, "thermal_diffusivity_at_300_k_mm2_per_s": 0.381, "by_temperature_w_per_m_k": {"100 K": 0.405, "150 K": 0.554, "200 K": 0.66, "250 K": 0.736, "300 K": 0.792, "400 K": 0.865, "500 K": 0.907, "600 K": 0.933}, "notes_on_the_results": {"cautions": ["In cells 5 and 6, some interpolated modes away from Γ are imaginary, and are left out.", "In cell 5, halving or doubling the Gaussian changes the value at 100 K by 10%."]}}, "minimum_thermal_conductivity": {"method": "Cahill and Pohl's formula, for comparison, with the speeds of sound from Voigt's averages of VASP's r²SCAN+rVV10 elastic constants. For those a learned potential proposed how the ions follow a strain.", "known_error": "For about 75 oxides and nitrides, the value at 300 K was a median 1.0 times the measured one, and 0.7 to 1.6 for eight in ten. Such cells' Young's moduli average about a fifth under the measured ones, so the speeds are probably a tenth low.", "longitudinal_and_transverse_speeds_km_per_s": [5.81, 3.11], "at_300_k_w_per_m_k": 1.0, "at_high_temperature_w_per_m_k": 1.2}, "thermodynamics": {"method": "Our harmonic sums over the same r²SCAN+rVV10 modes of our DFT code, at constant volume.", "known_error": "They weren't checked against measurements. They leave out anharmonicity, expansion, the glass transition and the configurational entropy.", "heat_capacity_j_per_g_k": {"100 K": 0.261, "150 K": 0.393, "200 K": 0.501, "250 K": 0.588, "300 K": 0.657, "400 K": 0.754, "500 K": 0.815, "600 K": 0.855}, "vibrational_entropy_at_300_k_j_per_k_and_mole_of_atoms": 17.3, "zero_point_energy_mev_per_atom": 85.3}, "vibrations": {"method": "Our sums over the same harmonic r²SCAN+rVV10 modes and Allen–Feldman diffusivities of our DFT code, with the cells pooled. A participation ratio is 1 where all atoms share a mode's energy equally.", "known_error": "They weren't checked against measurements. In four cells of various glasses, VASP's wavenumbers agreed within about 5 cm⁻¹ (root mean square). So small a cell describes the lowest band poorly, and overstates a localised mode's participation ratio.", "columns": ["per cent of the modes", "their mean diffusivity in mm²/s", "per cent of the conductivity at 300 K", "their mean participation ratio at Γ", "per cent of the infrared intensity at Γ, by the Born charges of every cell"], "by_wavenumber_per_cm": {"0 to 100": [8.0, 0.624, 19.1, 0.18, 0.8], "100 to 200": [16.2, 0.481, 28.8, 0.33, 2.8], "200 to 300": [14.3, 0.403, 19.9, 0.42, 5.0], "300 to 400": [11.7, 0.334, 12.1, 0.4, 7.5], "400 to 500": [10.1, 0.28, 7.6, 0.34, 11.1], "500 to 600": [9.4, 0.245, 5.2, 0.3, 13.8], "600 to 700": [8.2, 0.207, 3.1, 0.26, 13.1], "700 to 800": [8.2, 0.195, 2.4, 0.21, 13.7], "800 to 900": [5.9, 0.189, 1.3, 0.15, 9.9], "900 to 1000": [3.1, 0.129, 0.4, 0.08, 4.6], "1000 to 1100": [1.3, 0.028, 0.0, 0.05, 1.0], "1100 to 1200": [0.6, 0.073, 0.0, 0.03, 3.0], "1200 to 1300": [1.1, 0.083, 0.0, 0.03, 3.9], "1300 to 1400": [0.9, 0.083, 0.0, 0.03, 5.0], "1400 to 1500": [0.8, 0.064, 0.0, 0.03, 3.6], "1500 to 1600": [0.2, 0.045, 0.0, 0.02, 1.2]}}, "dielectric_response": {"method": "Perturbation theory in r²SCAN+rVV10 by our DFT code, on a shifted 2×2×2 mesh, with the ions' part from the harmonic modes at Γ. One soft mode can dominate that part in a cell, so these are medians over every cell.", "known_error": "These weren't themselves checked against measurements. In 356 oxide cells both constants were a median 2% above those of a method in VASP, whose static constant erred by about 25% against measured oxides. That one was 1.6 to 1.8 times too high for five of nine films with much La or Zr, and only 0.4 to 0.6 of the four highest measured constants, those of Nb₂O₅, SrTa₂O₆, LaLuO₃ and a bismuth borate.", "electronic_dielectric_constant": 2.83, "static_dielectric_constant": 9.52, "mean_born_charges_e": {"Al": 2.67, "B": 2.16, "K": 1.23, "O": -1.89, "Zr": 4.35}}, "run_times": ["r²SCAN+rVV10 relaxation, perturbation theory with a field and Allen–Feldman sums in our DFT code, 6 runs (97 to 102 atoms): 286 to 496 s each on 16 vCPUs (AMD EPYC)."]}